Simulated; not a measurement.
{"material": "amorphous LaAlO₃", "defect": "H in place of O", "method": "These results are calculated by density functional theory, in the hybrid HSE06 unless a key names another functional. The film is modelled by 6 periodic cells, with no surface, which were chosen from 8 for a low energy and a wide gap. First the learned potential PET-MAD-S 1.6 quenched them from the melt at about 60 K/ps, with springs to keep hot anions from pairing. r²SCAN then aged each by keeping whichever of over 100 local disturbances lowered it, and r²SCAN+rVV10 relaxed it to zero stress. Plain r²SCAN then relaxed its atoms once more. Each site is a random O atom of a cell. The film only relaxes about the defect, and isn't melted or annealed with it, so an impurity that was there during growth may be bonded otherwise. Our plane-wave PAW DFT code relaxed each charge at fixed volume and spin, first in r²SCAN (500 eV) from distorted starts and from the neighbouring charges' structures, and then in HSE06 (450 eV) from the best of those, at the k-point (¼, ¼, ¼), with Γ too for the band edges. Spin–orbit coupling and zero-point motion are left out. Charged cells have Kumagai and Oba's correction, and vertical levels that of Gake et al., both in our own code, with the film's dielectric constants from perturbation theory in r²SCAN, at Γ in one to three of its cells.", "known_error": "In our tests, mostly on vacancies, H and main-group guests in oxides and nitrides, a site's thermodynamic level in HSE06 moved by 0.05 eV in VASP at the same structures (root mean square), by 0.2 in a cell four times as large, and by 0.2 with 60% more starts, which moved a mean of six sites by 0.1. Most hardly moved, and a few by 1 eV or more. Those starts moved HSE06's vertical levels by 0.4 eV, and formation energies in both HSE06 and r²SCAN by 0.2, apart from two sites in Si₃N₄. Where we compared them, HSE06's gaps of such cells lay from about 1.5 eV under measured ones (SiO₂ and AlN) to about 1 over (Nb₂O₅), so whether a level near an edge is in a real film's gap isn't settled.", "check_against_measurements": "In HSE06, eleven vertical levels in amorphous oxides were 0.9 eV from measured absorption, photoemission and detrapping energies (root mean square), which misses our bar of 0.6, though an absorption also has the attraction that these leave out. The error in a change was 1.2 eV, against 2.1 for predicting none. HSE06's thermodynamic levels in two silicate glasses failed against redox potentials in melts: under 80% of pairs were in order, and changes were worse than predicting none. A melt compensates each charge and these cells don't, and the errors follow the defect's charge, by about 1 eV for each unit.", "definitions": "A level is the Fermi level at which two relaxed charges are equal in energy, whatever barrier lies between them. A vertical level keeps the atoms of its first charge, and has no attraction between electron and hole. Each method's edges are its own highest filled and lowest empty levels of the same cell with nothing added. They can be tail states, and they and the film's own traps can lie on the miscoordinated atoms that a fast quench leaves. U is the level at which a charge gains an electron less that at which it loses one. It is given only at sites where every carrier is on or beside the defect, so its mean needn't be the difference of the mean levels. A carrier counts as spread if under about half of it lies in a sphere of 15 atoms' volume. So small a cell can't hold a shallow, hydrogen-like state. A state with no unpaired electron is spin-restricted. Each method has its own state of each charge, which is the lowest that it found, except that one with a spread carrier has to be 0.7 eV lower to count, and one with a carrier trapped elsewhere 0.5 eV. Charges that weren't tried can be lower, as the film itself can trap further carriers. A bond is any contact within 0.45 Å of the covalent radii's sum that no third atom bridges at over 80°. Formation energies have the Fermi level at the method's own valence edge, and exchange atoms with H₂ molecules and O₂ molecules. They leave out what the glass itself gained, where undoing the defect shows a gain. An atom's spin or share is that in its Voronoi cell.", "charges_tried": ["+1", "0", "−1"], "site": "1 of 6", "place_angstrom": [8.41, 10.8, 7.94], "bonds_of_the_O_that_was_there_in_r2scan": "Al at 1.75, La at 2.36, La at 2.48, La at 2.67 Å", "the_host_cells_atoms_by_number_of_bonds_in_r2scan": {"Al": {"4": 18, "5": 3}, "La": {"6": 6, "7": 9, "8": 5, "9": 1}, "O": {"3": 19, "4": 42, "5": 2}}, "structure_before_relaxing_made_from_the_r2scan_host": {"lattice_angstrom": [[11.308, -0.097, 0.206], [-0.097, 11.416, 0.007], [0.204, 0.007, 11.607]], "positions_angstrom": {"Al1": [1.47, 2.74, 6.25], "Al2": [2.61, 8.55, 4.9], "Al3": [5.11, 5.37, 9.05], "Al4": [10.72, 0.56, 5.37], "Al5": [3.9, 3.0, 1.41], "Al6": [9.84, 9.94, 7.42], "Al7": [2.59, 4.5, 3.79], "Al8": [10.85, 7.65, 5.43], "Al9": [9.4, 4.23, 0.49], "Al10": [3.88, 0.74, 11.05], "Al11": [4.68, 2.21, 4.29], "Al12": [1.26, 10.45, 0.66], "Al13": [3.54, 9.13, 10.35], "Al14": [1.08, 6.88, 10.67], "Al15": [7.06, 7.38, 7.76], "Al16": [10.46, 9.15, 10.4], "Al17": [0.74, 9.8, 3.15], "Al18": [0.61, 4.41, 1.35], "Al19": [4.67, 7.02, 3.39], "Al20": [3.34, 0.16, 5.91], "Al21": [7.64, 9.97, 2.11], "La22": [6.93, 4.98, 2.39], "La23": [7.05, 3.17, 10.75], "La24": [7.0, 4.27, 6.32], "La25": [4.63, 10.68, 2.52], "La26": [1.61, 1.46, 2.86], "La27": [2.09, 5.69, 7.29], "La28": [3.55, 5.96, 0.56], "La29": [10.14, 7.19, 1.77], "La30": [7.06, 10.79, 10.01], "La31": [7.03, 7.64, 11.42], "La32": [4.37, 8.85, 7.37], "La33": [9.77, 5.81, 8.59], "La34": [1.37, 3.31, 9.9], "La35": [1.24, 11.2, 8.58], "La36": [10.24, 0.76, 11.65], "La37": [6.98, 11.3, 6.13], "La38": [7.73, 7.98, 4.71], "La39": [4.73, 2.14, 8.08], "La40": [10.33, 4.53, 4.85], "La41": [9.42, 1.89, 8.11], "La42": [8.16, 1.67, 3.16], "O43": [8.83, -0.09, 1.9], "O44": [5.46, 1.11, 10.31], "O45": [1.05, 4.07, 3.05], "O46": [3.28, 5.95, 3.18], "O47": [8.37, 1.33, 10.23], "O48": [6.22, 4.05, 8.69], "O49": [2.42, 3.74, 0.78], "O50": [3.03, 7.37, 6.08], "O51": [0.83, 0.72, 0.96], "O52": [9.27, 3.98, 6.99], "O53": [4.03, 8.61, 3.82], "O54": [9.3, 4.18, 10.26], "O55": [8.14, 8.28, 2.21], "O56": [8.94, 9.78, 10.97], "O57": [5.25, 9.03, 9.96], "O58": [11.01, 3.25, 0.4], "O59": [10.76, 9.21, 8.68], "O60": [0.01, 11.2, 3.86], "O61": [0.2, 9.25, 1.59], "O62": [5.29, 3.91, 0.98], "O63": [2.28, 4.11, 5.46], "O64": [8.03, 6.43, 6.65], "O65": [5.95, 1.5, 3.35], "O66": [5.06, 2.96, 5.77], "O67": [0.86, 5.82, 9.3], "O68": [6.89, 10.2, 3.76], "O69": [5.47, 5.98, 10.64], "O70": [3.55, 4.52, 8.88], "O71": [0.3, 2.2, 5.05], "O72": [9.04, 0.99, 5.26], "O73": [10.21, 4.85, 2.09], "O74": [9.87, 6.86, 4.19], "O75": [2.8, 9.53, 8.83], "O76": [7.05, 1.78, 7.45], "O77": [2.47, 1.4, 6.81], "O78": [3.68, 3.2, 3.19], "O79": [5.31, 6.98, 1.72], "O80": [2.21, 10.49, 2.44], "O81": [11.23, 1.38, 9.61], "O82": [0.78, 3.56, 7.61], "O83": [0.45, 10.33, 10.75], "O84": [5.43, 6.63, 7.86], "O85": [3.59, 0.8, 4.32], "O86": [8.13, 3.95, 4.2], "O87": [8.21, 5.77, 0.66], "O88": [6.28, 10.05, 0.96], "O89": [6.06, 6.34, 4.24], "O90": [0.99, 5.96, 0.57], "O91": [4.71, 11.34, 6.86], "O92": [3.79, 1.29, 1.13], "O93": [8.23, 3.04, 1.16], "O94": [2.86, 1.42, 9.79], "O95": [11.26, 6.31, 6.47], "O96": [3.17, 10.48, 11.45], "O97": [10.81, 7.54, 10.97], "O98": [0.94, 8.45, 4.29], "O99": [9.76, 8.92, 5.99], "O100": [7.98, 7.35, 9.24], "O101": [2.65, 7.69, 10.85], "O102": [6.69, 8.86, 6.8], "O103": [10.95, -0.05, 6.99], "O104": [2.56, 10.01, 5.87], "H105": [8.41, 10.8, 7.94]}}, "gap_in_hse06_ev": 5.22, "gap_in_r2scan_ev": 4.06, "levels": [{"charges": "+1/0", "above_valence_edge_in_hse06_ev": 4.5, "below_conduction_edge_in_hse06_ev": 0.71, "above_valence_edge_in_r2scan_ev": 3.67, "notes_on_hse06": ["Here a carrier lies mainly on the film's atoms beyond the defect's first neighbours at charge 0, in a trap that the film has anyway or that the defect made."]}, {"charges": "0/−1", "above_valence_edge_in_hse06_ev": 4.87, "below_conduction_edge_in_hse06_ev": 0.35, "above_valence_edge_in_r2scan_ev": 4.25, "notes_on_hse06": ["Here a carrier lies mainly on the film's atoms beyond the defect's first neighbours at charge 0 and −1, in a trap that the film has anyway or that the defect made."]}], "states_in_hse06": [{"charge": "+1", "unpaired_electrons": 0, "lowest_of_the_charges_tried_at_fermi_levels": "below 4.50 eV", "formation_energy_in_hse06_ev": 0.86, "formation_energy_in_r2scan_ev": 1.8, "correction_included_in_hse06_ev": 0.08, "bonds_of_the_added_H": "Al at 1.63, La at 2.47, La at 2.69 Å", "unpaired_electrons_tried_in_either_method": [0], "starts": {"HSE06": 1, "r²SCAN": 7}, "largest_force_ev_per_angstrom": 0.033, "relaxed_positions_of_atoms_that_moved_over_0.15_angstrom": {"La24": [6.9, 4.53, 6.21], "La30": [6.99, 10.93, 10.06], "La39": [4.78, 2.0, 8.12], "La41": [9.41, 2.08, 8.29], "O44": [5.42, 1.18, 10.44], "O48": [6.23, 3.92, 8.57], "O52": [9.11, 4.02, 7.01], "O65": [5.9, 1.36, 3.32], "O66": [5.33, 2.72, 5.8], "O69": [5.56, 5.83, 10.6], "O76": [7.06, 1.07, 7.97], "O103": [10.78, 0.02, 7.05], "H105": [8.45, 10.4, 7.86]}}, {"charge": "0", "unpaired_electrons": 1, "carriers": "some trapped elsewhere in the film", "lowest_of_the_charges_tried_at_fermi_levels": "above 4.50 eV and below 4.87 eV", "formation_energy_in_hse06_ev": 5.36, "formation_energy_in_r2scan_ev": 5.46, "bonds_of_the_added_H": "Al at 1.63, La at 2.47, La at 2.77 Å", "atoms_with_most_spin": [{"atom": "La42", "spin": 0.21, "from_the_added_atom_angstrom": 5.4, "bonds": "O at 2.27, O at 2.29, O at 2.40, O at 2.47, O at 2.53 Å"}, {"atom": "La26", "spin": 0.16, "from_the_added_atom_angstrom": 6.8, "bonds": "O at 2.19, O at 2.46, O at 2.55, O at 2.56, O at 2.66, O at 2.67, O at 2.85, O at 2.86 Å"}, {"atom": "La40", "spin": 0.12, "from_the_added_atom_angstrom": 6.5, "bonds": "O at 2.35, O at 2.51, O at 2.54, O at 2.64, O at 2.68, O at 2.68, O at 2.75 Å"}], "other_minima": [{"uncorrected_energy_over_this_in_hse06_ev": 0.58, "unpaired_electrons": 1, "carriers": "on or beside the defect"}], "unpaired_electrons_tried_in_either_method": [1], "starts": {"HSE06": 4, "r²SCAN": 13}, "largest_force_ev_per_angstrom": 0.019, "relaxed_positions_of_atoms_that_moved_over_0.15_angstrom": {"La24": [6.9, 4.5, 6.18], "La30": [6.97, 10.92, 10.11], "La36": [10.28, 0.96, 11.78], "La39": [4.77, 1.98, 8.12], "La40": [10.29, 4.39, 4.64], "La41": [9.38, 2.02, 8.26], "O44": [5.4, 1.18, 10.45], "O48": [6.22, 3.9, 8.56], "O52": [9.08, 3.96, 7.0], "O56": [8.77, 9.59, 10.86], "O58": [11.05, 3.37, 0.32], "O65": [5.9, 1.29, 3.46], "O66": [5.27, 2.74, 5.84], "O69": [5.56, 5.8, 10.58], "O76": [7.03, 1.04, 7.97], "O83": [0.32, 10.41, 10.81], "O103": [10.79, 0.01, 7.05], "H105": [8.43, 10.39, 7.83]}}, {"charge": "−1", "unpaired_electrons": 0, "carriers": "some trapped elsewhere in the film", "lowest_of_the_charges_tried_at_fermi_levels": "above 4.87 eV", "formation_energy_in_hse06_ev": 10.23, "formation_energy_in_r2scan_ev": 9.71, "correction_included_in_hse06_ev": 0.19, "bonds_of_the_added_H": "La at 2.26, La at 2.46, La at 2.48, La at 2.62 Å", "shortest_new_or_shortened_unbridged_contacts_between_the_films_cations": ["Al6–La37 at 3.19 Å"], "trapped_pairs": [{"what": "a pair of electrons", "mainly_on": [{"atom": "Al6", "share": 0.44, "from_the_added_atom_angstrom": 4.0, "bonds": "O at 1.76, O at 1.81, O at 1.87, La at 3.19 Å"}, {"atom": "La37", "share": 0.12, "from_the_added_atom_angstrom": 2.5, "bonds": "O at 2.34, O at 2.34, O at 2.44, H at 2.48, O at 2.51, O at 2.55, Al at 3.19 Å"}]}], "other_minima": [{"uncorrected_energy_over_this_in_hse06_ev": 0.36, "unpaired_electrons": 2}, {"uncorrected_energy_over_this_in_hse06_ev": 0.42, "unpaired_electrons": 0}], "unpaired_electrons_tried_in_either_method": [0, 2], "starts": {"HSE06": 3, "r²SCAN": 20}, "largest_force_ev_per_angstrom": 0.038, "relaxed_positions_of_atoms_that_moved_over_0.15_angstrom": {"Al20": [3.24, 0.13, 5.77], "La24": [7.0, 4.1, 6.35], "La28": [3.58, 5.91, 0.34], "La30": [6.99, 10.81, 10.26], "La37": [7.09, 11.16, 6.14], "La39": [4.9, 1.72, 8.03], "O44": [5.46, 1.17, 10.46], "O48": [5.97, 3.87, 8.61], "O57": [5.28, 8.87, 10.18], "O69": [5.73, 5.76, 10.63], "O70": [3.41, 4.91, 9.26], "O75": [3.03, 9.79, 8.85], "O76": [7.19, 1.76, 7.32], "O82": [0.95, 3.54, 7.66], "O85": [3.4, 0.87, 4.22], "O89": [6.03, 6.39, 4.1], "O91": [4.76, 11.32, 6.34], "H105": [5.88, 10.94, 8.3]}}]}